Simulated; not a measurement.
{"material": "amorphous SiO₂/largely crystalline HfO₂ with an oxide layer of 75% V and 25% Ti", "family": "dipole layers between amorphous silica and largely crystalline hafnia", "design": {"dopant": "V", "codopant": "Ti", "share": 25}, "added_cations_1e14_per_cm2": {"Ti": 1.81, "V": 5.44}, "method": "Learned potentials made this structure. NEP89 quenched the two films, and PET-MAD relaxed them, and then, with every mass set to 25 u, melted the middle of the stack at 5000 K, held it at 3200 K for 4.5 ps, cooled it to 1400 K in 9 ps and then to 100 K, and relaxed it. r²SCAN at 500 eV (PAW, Γ point, dipole correction) then relaxed it for up to 12 steps, towards 0.12 eV/Å. Atoms tagged 0 stayed where the potentials put them, and those tagged 2 moved as one body. The undoped stacks' and crystalline oxides' values were calculated beforehand in the DFT code, with the same PAW files. A threshold shift is the vacuum step of a blank, which is the same stack with a layer of HfO₂, less this stack's.", "check_against_measurements": "This method missed its check: for six elements, differences between mean shifts were 0.32 V off, where 0.25 was allowed and predicting no change gives 0.44. That supports a large change's direction, and not its size. The other quantities are unchecked. Measured with Ti alone, in other stacks: about +0.25 V for 1 nm of its oxide (Maeng et al., Applied Physics Letters 96, 082905, 2010). No measured shift was compared for V.", "limits": "There is no silicon channel, gate metal or fixed charge, and the layer was put at the interface by hand. The potentials have no explicit long-range electrostatics. PET-MAD's energies favour large dipoles more than r²SCAN's do, so it probably exaggerates differences between layers. The slab's free faces can set its gap. The melt's height is fixed by an assumed volume for each oxide, which the added thickness mostly repeats.", "note": "This is one small glass. Its step scatters from glass to glass by 0.6 to 1.2 V, depending on the layer, so only the mean of many is a prediction. A state's shares are as the DFT code divides it among the atoms, and another division would give other shares.", "zero_of_the_shifts": "The blank only adds HfO₂ to HfO₂, which should shift nothing, yet its vacuum step lies 0.26 ± 0.05 V from that of the stack with no layer, for an unknown cause. So the zero of these shifts is unsure by about that much, and those from the blank were mostly more negative than the measured ones. This layer's mean shift is negative from the blank and positive from the stack with no layer, so the calculation doesn't show which way it moves a threshold.", "threshold_shift_of_all_cells_V": {"mean": -0.222, "standard_error": 0.061, "cells": 125, "mean_from_the_stack_with_no_layer": 0.061}, "r2SCAN": {"vacuum_step_hafnia_less_silica_eV": -1.859, "slab_gap_eV": 2.494, "highest_filled_state_shares": {"Si": 0.0, "O": 0.95, "Hf": 0.05, "V": 0.0, "Ti": 0.0}, "lowest_empty_state_shares": {"Si": 0.01, "O": 0.25, "Hf": 0.0, "V": 0.71, "Ti": 0.03}, "threshold_shift_V": 0.165, "largest_force_left_eV_per_angstrom": 0.088, "dopants": {"Ti": {"effective_coordination_number": 4.72, "oxygen_bond_angstrom": 1.896, "share_of_its_oxygens_on_Si": 0.45, "share_of_its_oxygens_on_Hf": 0.18}, "V": {"effective_coordination_number": 3.7, "oxygen_bond_angstrom": 1.711, "share_of_its_oxygens_on_Si": 0.36, "share_of_its_oxygens_on_Hf": 0.23}}, "Si_O_Si_bridges": 40, "oxygens_on_one_Si": 16, "O_O_bonds": 0}, "structure_from_the_learned_potentials": {"cell_angstrom": [10.5, 10.5, 30.0], "elements": "Si O O O O O Si O O O O O Si Si O Si O O O Si O O O Si O Si Si Si O O Si Si O Si Si Si O O O Si Si O Si O O Si O O O O O Si O Si O O O O Si O Si O Si O O O O O O O O O O O O O O O Hf Hf O O O O O Hf Hf Hf Hf O O O O O O O Hf O Hf Hf O Hf O Hf Hf O O O O O Hf O O O O O O Hf O O O Hf O O Hf Hf O Hf O O Hf O Hf Hf O Hf O O O O O O Hf Hf O O O V O O V V O O O Ti O V O O O O O O O Ti V O O V O", "tags": "110111110011111110000100100001110110001000001000001010101010001011100111111222121221212111212211212222212221112112122112121111122212212211122211111111111111111111111111111", "positions_angstrom": [[0.302, 1.107, 11.805], [2.97, 5.31, 13.367], [5.498, 1.942, 7.999], [5.407, 7.311, 12.014], [2.472, 9.317, 16.856], [3.561, 7.958, 10.211], [2.54, 6.839, 9.638], [0.179, 1.875, 13.264], [8.62, 5.064, 6.899], [3.021, 6.167, 8.205], [4.036, 1.41, 12.815], [10.4, 9.395, 16.496], [4.965, 8.404, 10.898], [1.176, 10.337, 16.731], [2.887, 6.966, 15.417], [4.402, 3.84, 17.248], [4.774, 4.802, 11.599], [2.45, 4.68, 5.996], [6.457, 4.384, 8.228], [3.416, 8.642, 6.46], [3.221, 0.674, 7.639], [8.526, 5.809, 9.273], [1.993, 8.897, 7.256], [6.089, 3.212, 7.176], [6.14, 5.42, 13.824], [8.752, 9.887, 7.521], [2.376, 6.126, 6.69], [6.188, 8.374, 8.011], [5.011, 3.895, 6.173], [3.922, 1.592, 10.112], [3.171, 4.796, 11.85], [4.622, 10.462, 13.256], [9.232, 0.253, 6.221], [8.498, 6.386, 10.764], [0.693, 2.266, 14.775], [0.744, 7.982, 7.782], [3.233, 3.182, 7.991], [9.786, 8.64, 7.693], [1.106, 7.552, 9.316], [7.53, 5.58, 8.015], [8.826, 3.444, 6.8], [0.48, 1.343, 7.839], [0.002, 1.269, 6.279], [3.533, 9.895, 5.43], [2.389, 5.706, 10.77], [3.462, 3.5, 6.392], [7.404, 2.807, 6.329], [4.726, 8.61, 7.393], [8.807, 0.345, 8.84], [3.287, 2.171, 5.485], [7.24, 5.626, 11.433], [3.953, 1.818, 8.54], [1.861, 0.824, 11.506], [2.821, 0.724, 6.032], [2.62, 3.298, 11.656], [9.991, 2.781, 5.872], [8.658, 8.067, 13.211], [9.069, 2.975, 8.342], [5.885, 5.784, 12.261], [6.768, 6.92, 7.593], [9.789, 1.638, 8.899], [0.836, 6.633, 6.852], [3.144, 1.787, 11.52], [7.237, 9.408, 7.347], [4.831, 9.738, 11.813], [10.21, 1.862, 10.468], [8.379, 10.46, 14.943], [3.229, 7.18, 5.779], [1.272, 0.677, 5.518], [8.44, 8.008, 10.571], [0.861, 1.931, 20.281], [5.984, 8.556, 9.628], [0.857, 5.273, 20.448], [8.857, 5.334, 20.854], [0.95, 9.035, 20.446], [10.015, 5.352, 24.521], [1.958, 5.358, 24.56], [7.526, 3.61, 22.752], [2.603, 1.752, 19.054], [0.81, 0.102, 24.141], [8.936, 0.071, 18.942], [10.052, 3.602, 22.564], [1.959, 8.852, 24.561], [7.107, 1.471, 16.868], [4.759, 5.364, 24.502], [10.252, 0.192, 20.436], [3.39, 8.857, 23.026], [10.05, 3.609, 20.35], [2.405, 5.552, 19.032], [3.679, 7.185, 18.902], [4.761, 1.863, 24.504], [1.161, 7.182, 18.789], [10.052, 7.104, 22.564], [4.801, 7.109, 22.544], [2.978, 3.661, 19.505], [6.397, 10.405, 18.937], [8.643, 5.36, 23.048], [8.717, 5.099, 14.156], [8.642, 1.86, 23.048], [0.81, 7.105, 24.143], [7.528, 7.112, 22.753], [6.051, 0.112, 24.136], [4.76, 8.861, 24.5], [2.474, 8.804, 19.125], [0.811, 3.604, 24.143], [2.272, 0.104, 22.743], [4.8, 3.607, 22.548], [3.646, 8.817, 20.876], [8.145, 4.804, 16.791], [3.635, 5.532, 20.86], [6.052, 3.611, 24.136], [8.857, 1.797, 20.89], [6.197, 8.805, 20.797], [7.2, 5.362, 24.565], [3.667, 1.747, 20.886], [2.274, 3.607, 22.746], [10.015, 8.86, 24.52], [7.61, 8.762, 19.263], [0.227, 3.877, 18.323], [1.962, 1.853, 24.56], [0.384, 5.301, 16.217], [6.052, 7.112, 24.133], [6.388, 7.119, 18.887], [7.788, 8.833, 17.123], [5.051, 7.104, 20.45], [7.504, 5.416, 19.152], [3.648, 0.011, 19.013], [3.391, 1.856, 23.029], [7.202, 1.863, 24.57], [7.524, 0.113, 22.754], [4.818, 3.679, 20.444], [7.2, 8.863, 24.566], [3.39, 5.359, 23.028], [5.059, 0.064, 20.456], [2.271, 7.107, 22.741], [8.642, 8.862, 23.047], [8.932, 8.832, 20.887], [5.447, 4.014, 15.988], [1.742, 3.48, 14.771], [4.799, 0.11, 22.547], [10.02, 1.854, 24.517], [10.05, 0.1, 22.561], [10.303, 7.086, 20.374], [7.573, 1.581, 18.994], [5.021, 8.38, 16.183], [6.081, 2.004, 20.291], [8.327, 3.495, 19.072], [8.67, 9.181, 11.887], [9.08, 7.34, 15.402], [6.184, 5.281, 20.685], [3.568, 8.513, 15.588], [8.844, 8.902, 15.877], [3.595, 9.514, 14.111], [7.354, 2.68, 14.504], [9.968, 2.786, 15.787], [6.979, 4.422, 15.105], [0.66, 6.299, 13.996], [9.861, 4.203, 16.845], [9.707, 6.099, 11.82], [1.285, 0.946, 15.565], [7.458, 10.192, 12.0], [3.788, 2.347, 17.478], [10.159, 10.131, 11.906], [3.131, 4.894, 17.126], [8.879, 6.998, 18.976], [2.047, 5.341, 14.919], [7.126, 1.122, 15.217], [5.775, 0.352, 14.374], [1.167, 0.358, 18.277], [9.535, 6.422, 13.589], [5.436, 4.223, 18.509]]}, "structure_after_r2SCAN": {"cell_angstrom": [10.5, 10.5, 30.0], "elements": "Si O O O O O Si O O O O O Si Si O Si O O O Si O O O Si O Si Si Si O O Si Si O Si Si Si O O O Si Si O Si O O Si O O O O O Si O Si O O O O Si O Si O Si O O O O O O O O O O O O O O O Hf Hf O O O O O Hf Hf Hf Hf O O O O O O O Hf O Hf Hf O Hf O Hf Hf O O O O O Hf O O O O O O Hf O O O Hf O O Hf Hf O Hf O O Hf O Hf Hf O Hf O O O O O O Hf Hf O O O V O O V V O O O Ti O V O O O O O O O Ti V O O V O", "tags": "110111110011111110000100100001110110001000001000001010101010001011100111111222121221212111212211212222212221112112122112121111122212212211122211111111111111111111111111111", "positions_angstrom": [[0.276, 0.993, 11.693], [3.047, 5.066, 13.319], [5.498, 1.942, 7.999], [5.299, 7.298, 11.969], [2.218, 9.074, 16.497], [3.503, 7.972, 10.155], [2.501, 6.825, 9.625], [-0.011, 1.752, 13.096], [8.62, 5.064, 6.899], [3.021, 6.167, 8.205], [3.975, 1.39, 12.777], [10.189, 9.122, 15.996], [4.906, 8.387, 10.83], [0.92, 10.069, 16.348], [2.785, 6.826, 15.137], [4.267, 3.497, 16.719], [4.759, 4.762, 11.453], [2.45, 4.68, 5.996], [6.457, 4.384, 8.228], [3.416, 8.642, 6.46], [3.221, 0.674, 7.639], [8.571, 5.868, 9.224], [1.993, 8.897, 7.256], [6.089, 3.212, 7.176], [6.142, 5.432, 13.683], [8.752, 9.887, 7.521], [2.376, 6.126, 6.69], [6.188, 8.374, 8.011], [5.011, 3.895, 6.173], [3.94, 1.535, 10.097], [3.163, 4.714, 11.75], [4.528, 10.406, 13.126], [9.232, 0.253, 6.221], [8.464, 6.436, 10.705], [0.543, 2.078, 14.574], [0.744, 7.982, 7.782], [3.233, 3.182, 7.991], [9.786, 8.64, 7.693], [1.067, 7.533, 9.316], [7.53, 5.58, 8.015], [8.826, 3.444, 6.8], [0.48, 1.343, 7.839], [0.002, 1.269, 6.279], [3.533, 9.895, 5.43], [2.357, 5.714, 10.78], [3.462, 3.5, 6.392], [7.404, 2.807, 6.329], [4.726, 8.61, 7.393], [8.807, 0.345, 8.84], [3.287, 2.171, 5.485], [7.177, 5.677, 11.294], [3.953, 1.818, 8.54], [1.847, 0.74, 11.463], [2.821, 0.724, 6.032], [2.569, 3.245, 11.494], [9.991, 2.781, 5.872], [8.606, 8.117, 13.341], [9.069, 2.975, 8.342], [5.827, 5.778, 12.137], [6.768, 6.92, 7.593], [9.789, 1.638, 8.899], [0.836, 6.633, 6.852], [3.106, 1.737, 11.461], [7.237, 9.408, 7.347], [4.816, 9.757, 11.674], [10.219, 1.848, 10.438], [8.423, 10.427, 14.564], [3.229, 7.18, 5.779], [1.272, 0.677, 5.518], [8.327, 8.064, 10.589], [0.716, 1.641, 19.885], [5.972, 8.518, 9.615], [0.693, 5.051, 20.054], [8.662, 5.052, 20.286], [0.744, 8.742, 19.969], [9.818, 5.081, 23.974], [1.761, 5.087, 24.013], [7.329, 3.339, 22.205], [2.388, 1.494, 18.56], [0.613, -0.168, 23.594], [8.742, -0.209, 18.402], [9.855, 3.331, 22.016], [1.762, 8.58, 24.013], [7.081, 1.421, 16.454], [4.562, 5.093, 23.955], [10.074, -0.088, 19.889], [3.193, 8.586, 22.478], [9.967, 3.346, 19.877], [2.154, 5.231, 18.586], [3.452, 6.87, 18.386], [4.564, 1.592, 23.956], [0.942, 6.892, 18.307], [9.855, 6.833, 22.017], [4.604, 6.838, 21.996], [2.862, 3.386, 18.981], [6.226, 10.202, 18.381], [8.446, 5.089, 22.501], [8.719, 4.778, 13.841], [8.445, 1.589, 22.5], [0.613, 6.834, 23.595], [7.331, 6.841, 22.205], [5.854, -0.159, 23.588], [4.563, 8.59, 23.952], [2.272, 8.493, 18.662], [0.614, 3.332, 23.595], [2.075, -0.167, 22.195], [4.603, 3.336, 22.0], [3.472, 8.533, 20.35], [7.888, 4.58, 16.397], [3.446, 5.252, 20.336], [5.855, 3.34, 23.588], [8.676, 1.557, 20.324], [6.002, 8.538, 20.183], [7.003, 5.091, 24.018], [3.506, 1.482, 20.344], [2.077, 3.336, 22.198], [9.818, 8.589, 23.972], [7.402, 8.513, 18.658], [0.384, 3.576, 17.987], [1.765, 1.582, 24.013], [0.156, 5.001, 16.045], [5.855, 6.84, 23.585], [6.198, 6.835, 18.306], [7.551, 8.658, 16.456], [4.863, 6.818, 19.891], [7.323, 5.164, 18.566], [3.414, -0.261, 18.519], [3.194, 1.585, 22.481], [7.006, 1.592, 24.023], [7.327, -0.158, 22.206], [4.672, 3.405, 19.915], [7.003, 8.592, 24.019], [3.193, 5.088, 22.48], [4.876, -0.188, 19.9], [2.074, 6.836, 22.193], [8.445, 8.591, 22.499], [8.716, 8.557, 20.318], [5.272, 3.633, 15.443], [1.599, 3.265, 14.563], [4.602, -0.161, 21.999], [9.823, 1.583, 23.969], [9.853, -0.171, 22.014], [10.07, 6.836, 19.85], [7.443, 1.345, 18.502], [4.84, 8.29, 15.993], [5.939, 1.764, 19.783], [8.449, 3.263, 18.373], [8.616, 9.188, 11.901], [9.016, 6.908, 15.242], [6.002, 5.014, 20.118], [3.43, 8.368, 15.3], [8.687, 8.574, 15.284], [3.452, 9.43, 13.871], [7.306, 2.501, 14.003], [9.807, 2.529, 15.599], [6.888, 4.17, 14.77], [0.642, 5.988, 13.859], [9.66, 3.897, 16.672], [9.667, 6.197, 11.746], [1.145, 0.728, 15.266], [7.474, 10.273, 11.91], [3.587, 2.044, 16.971], [10.162, 9.995, 11.74], [3.011, 4.607, 16.593], [8.681, 6.74, 18.403], [2.068, 5.063, 14.814], [7.14, 0.99, 14.818], [5.738, 0.138, 14.189], [0.867, 0.098, 17.887], [9.518, 6.183, 13.546], [5.313, 3.894, 17.962]]}, "run_times": ["melt and quench of 2 cells with the learned potential PET-MAD, 64 runs (171 atoms): 2,806 to 5,474 s each on 4 vCPUs (AMD EPYC, Intel Xeon).", "r²SCAN relaxation, 127 runs (171 atoms): 115 to 875 s each on 16 vCPUs (AMD EPYC, Intel Xeon).", "HSE06 single point, 4 runs (171 atoms): 516 to 1,240 s each on 16 vCPUs (AMD EPYC, Intel Xeon)."]}